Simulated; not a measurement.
{"formula": "GaP3O9", "space_group": "Cc", "property": "Raman spectrum", "method": {"name": "harmonic modes at Γ, from force constants, Born charges and Raman tensors by perturbation theory in r²SCAN, with Placzek's formula for a powder's areas at 532 nm and 300 K, off resonance", "program": "The DFT code, with our own scripts for the modes, their symmetries and their areas", "known_error": "In our tests on 40 insulators, half of 110 measured Raman lines were met within 1.4%, and nine in ten within 7%; the line of largest area was the one that is measured strongest in 8 of 10 crystals (whose spectra we took from memory), and no efficiency was set against a measured one."}, "notes": ["Strongest means of largest area. Widths aren't calculated, and a narrow line may stand taller.", "Only a few kinds of bond are examined in naming a mode's motion, so it may also stretch others.", "Polar modes are given at their transverse frequencies, with only the Raman area that is scattered within about 15 cm⁻¹ of those. Their longitudinal and oblique waves scatter at other frequencies, and are left out of the lines, the total and the shares.", "Stability away from Γ wasn't calculated.", "The remaining notes are on the crystal's structure and ground state.", "A crystal with this formula and space group has been made, but this one began from another, predicted structure, and needn't have the same arrangement of atoms.", "The gap in r²SCAN is typically 20 to 30% too narrow, by our tests."], "caution": "Some of these results are doubtful; see the notes after them.", "structure": {"cell": {"a": 13.005, "b": 6.403, "c": 9.331, "beta": 126.53}, "sites": [["Ga", "4a", 0, 0.239, 0], ["P", "4a", 0.1354, 0.1022, 0.8214], ["P", "4a", 0.2432, 0.4513, 0.7362], ["P", "4a", 0.3628, 0.0859, 0.676], ["O", "4a", 0.026, 0.1154, 0.8327], ["O", "4a", 0.1186, 0.0378, 0.1819], ["O", "4a", 0.1524, 0.4046, 0.0892], ["O", "4a", 0.1656, 0.3294, 0.7906], ["O", "4a", 0.2653, 0.0525, 0.0084], ["O", "4a", 0.2783, 0.2832, 0.6465], ["O", "4a", 0.3589, 0.4596, 0.4028], ["O", "4a", 0.3988, 0.0277, 0.3392], ["O", "4a", 0.4684, 0.1514, 0.6659]], "relaxed_in": "r²SCAN", "starting_structure": "a calculated one from the Alexandria database"}, "values": {"lines_allowed_by_symmetry": 75, "strongest_line_cm-1": 415, "strongest_line_percent_of_area": 13, "strongest_line_efficiency_1e-9_per_cm_per_sr": 21, "total_efficiency_1e-9_per_cm_per_sr": 170, "lines": [{"frequency_cm-1": 82, "symmetry": "A′", "area_percent_of_strongest": 23, "kinetic_energy_and_motion": "O 84%"}, {"frequency_cm-1": 103, "symmetry": "A″", "area_percent_of_strongest": "<1", "kinetic_energy_and_motion": "O 78%"}, {"frequency_cm-1": 114, "symmetry": "A″", "area_percent_of_strongest": 2, "kinetic_energy_and_motion": "O 73%, P 20%"}, {"frequency_cm-1": 119, "symmetry": "A″", "area_percent_of_strongest": "<1", "kinetic_energy_and_motion": "O 89%"}, {"frequency_cm-1": 120, "symmetry": "A′", "area_percent_of_strongest": 4, "kinetic_energy_and_motion": "O 79%"}, {"frequency_cm-1": 137, "symmetry": "A′", "area_percent_of_strongest": "<1", "kinetic_energy_and_motion": "O 83%, P 16%"}, {"frequency_cm-1": 145, "symmetry": "A″", "area_percent_of_strongest": "<1", "kinetic_energy_and_motion": "O 54%, P 27%, Ga 20%"}, {"frequency_cm-1": 156, "symmetry": "A″", "area_percent_of_strongest": 5, "kinetic_energy_and_motion": "O 80%, P 19%"}, {"frequency_cm-1": 163, "symmetry": "A′", "area_percent_of_strongest": 3, "kinetic_energy_and_motion": "O 76%, P 21%"}, {"frequency_cm-1": 172, "symmetry": "A′", "area_percent_of_strongest": "<1", "kinetic_energy_and_motion": "O 61%, Ga 26%"}, {"frequency_cm-1": 189, "symmetry": "A″", "area_percent_of_strongest": "<1", "kinetic_energy_and_motion": "Ga 64%, O 23%"}, {"frequency_cm-1": 198, "symmetry": "A′", "area_percent_of_strongest": 5, "kinetic_energy_and_motion": "Ga 54%, O 32%"}, {"frequency_cm-1": 211, "symmetry": "A″", "area_percent_of_strongest": 5, "kinetic_energy_and_motion": "O 82%"}, {"frequency_cm-1": 212, "symmetry": "A′", "area_percent_of_strongest": 2, "kinetic_energy_and_motion": "O 63%, Ga 31%"}, {"frequency_cm-1": 229, "symmetry": "A″", "area_percent_of_strongest": "<1", "kinetic_energy_and_motion": "Ga 50%, O 45%"}, {"frequency_cm-1": 235, "symmetry": "A′", "area_percent_of_strongest": 15, "kinetic_energy_and_motion": "O 79%"}, {"frequency_cm-1": 235, "symmetry": "A″", "area_percent_of_strongest": 8, "kinetic_energy_and_motion": "O 70%, Ga 15%"}, {"frequency_cm-1": 250, "symmetry": "A″", "area_percent_of_strongest": 5, "kinetic_energy_and_motion": "O 75%, P 21%"}, {"frequency_cm-1": 262, "symmetry": "A′", "area_percent_of_strongest": 6, "kinetic_energy_and_motion": "Ga 43%, O 42%"}, {"frequency_cm-1": 273, "symmetry": "A′", "area_percent_of_strongest": 83, "kinetic_energy_and_motion": "O 77%, P 18%"}, {"frequency_cm-1": 278, "symmetry": "A″", "area_percent_of_strongest": 10, "kinetic_energy_and_motion": "O 52%, Ga 41%"}, {"frequency_cm-1": 292, "symmetry": "A″", "area_percent_of_strongest": 2, "kinetic_energy_and_motion": "O 90%"}, {"frequency_cm-1": 299, "symmetry": "A′", "area_percent_of_strongest": 6, "kinetic_energy_and_motion": "O 58%, Ga 35%"}, {"frequency_cm-1": 309, "symmetry": "A′", "area_percent_of_strongest": 37, "kinetic_energy_and_motion": "O 91%"}, {"frequency_cm-1": 310, "symmetry": "A″", "area_percent_of_strongest": 8, "kinetic_energy_and_motion": "O 72%, P 19%"}, {"frequency_cm-1": 321, "symmetry": "A″", "area_percent_of_strongest": 2, "kinetic_energy_and_motion": "O 74%"}, {"frequency_cm-1": 324, "symmetry": "A′", "area_percent_of_strongest": 41, "kinetic_energy_and_motion": "O 80%, P 20%"}, {"frequency_cm-1": 351, "symmetry": "A″", "area_percent_of_strongest": 3, "kinetic_energy_and_motion": "O 94%"}, {"frequency_cm-1": 358, "symmetry": "A′", "area_percent_of_strongest": 30, "kinetic_energy_and_motion": "O 90%"}, {"frequency_cm-1": 368, "symmetry": "A″", "area_percent_of_strongest": 10, "kinetic_energy_and_motion": "O 89%"}, {"frequency_cm-1": 374, "symmetry": "A′", "area_percent_of_strongest": 1, "kinetic_energy_and_motion": "O 91%"}, {"frequency_cm-1": 394, "symmetry": "A′", "area_percent_of_strongest": 21, "kinetic_energy_and_motion": "O 88%"}, {"frequency_cm-1": 397, "symmetry": "A″", "area_percent_of_strongest": 4, "kinetic_energy_and_motion": "O 87%"}, {"frequency_cm-1": 400, "symmetry": "A′", "area_percent_of_strongest": 12, "kinetic_energy_and_motion": "O 88%"}, {"frequency_cm-1": 410, "symmetry": "A″", "area_percent_of_strongest": 22, "kinetic_energy_and_motion": "O 85%, P 15%"}, {"frequency_cm-1": 415, "symmetry": "A′", "area_percent_of_strongest": 100, "kinetic_energy_and_motion": "O 89%"}, {"frequency_cm-1": 437, "symmetry": "A″", "area_percent_of_strongest": 1, "kinetic_energy_and_motion": "O 92%"}, {"frequency_cm-1": 439, "symmetry": "A′", "area_percent_of_strongest": 3, "kinetic_energy_and_motion": "O 83%, P 16%"}, {"frequency_cm-1": 447, "symmetry": "A″", "area_percent_of_strongest": "<1", "kinetic_energy_and_motion": "O 92%"}, {"frequency_cm-1": 468, "symmetry": "A′", "area_percent_of_strongest": 3, "kinetic_energy_and_motion": "O 71%, P 28%"}, {"frequency_cm-1": 477, "symmetry": "A″", "area_percent_of_strongest": 1, "kinetic_energy_and_motion": "O 57%, P 42%"}, {"frequency_cm-1": 490, "symmetry": "A″", "area_percent_of_strongest": 2, "kinetic_energy_and_motion": "O 63%, P 33%"}, {"frequency_cm-1": 498, "symmetry": "A′", "area_percent_of_strongest": 16, "kinetic_energy_and_motion": "O 69%, P 31%"}, {"frequency_cm-1": 514, "symmetry": "A″", "area_percent_of_strongest": 2, "kinetic_energy_and_motion": "O 69%, P 29%"}, {"frequency_cm-1": 529, "symmetry": "A′", "area_percent_of_strongest": 1, "kinetic_energy_and_motion": "O 68%, P 27%"}, {"frequency_cm-1": 543, "symmetry": "A′", "area_percent_of_strongest": "<1", "kinetic_energy_and_motion": "O 63%, P 34%"}, {"frequency_cm-1": 548, "symmetry": "A″", "area_percent_of_strongest": "<1", "kinetic_energy_and_motion": "O 63%, P 32%"}, {"frequency_cm-1": 559, "symmetry": "A′", "area_percent_of_strongest": 2, "kinetic_energy_and_motion": "O 65%, P 29%"}, {"frequency_cm-1": 566, "symmetry": "A″", "area_percent_of_strongest": "<1", "kinetic_energy_and_motion": "O 65%, P 33%"}, {"frequency_cm-1": 582, "symmetry": "A′", "area_percent_of_strongest": 3, "kinetic_energy_and_motion": "O 78%, P 21%"}, {"frequency_cm-1": 591, "symmetry": "A″", "area_percent_of_strongest": "<1", "kinetic_energy_and_motion": "O 77%, P 19%"}, {"frequency_cm-1": 660, "symmetry": "A′", "area_percent_of_strongest": 53, "kinetic_energy_and_motion": "P 57%, O 43%"}, {"frequency_cm-1": 685, "symmetry": "A″", "area_percent_of_strongest": "<1", "kinetic_energy_and_motion": "P 57%, O 41%"}, {"frequency_cm-1": 705, "symmetry": "A″", "area_percent_of_strongest": "<1", "kinetic_energy_and_motion": "P 55%, O 45%"}, {"frequency_cm-1": 727, "symmetry": "A′", "area_percent_of_strongest": "<1", "kinetic_energy_and_motion": "P 77%, O 23%"}, {"frequency_cm-1": 758, "symmetry": "A′", "area_percent_of_strongest": 3, "kinetic_energy_and_motion": "P 67%, O 32%"}, {"frequency_cm-1": 786, "symmetry": "A″", "area_percent_of_strongest": 2, "kinetic_energy_and_motion": "P 79%, O 21%"}, {"frequency_cm-1": 974, "symmetry": "A′", "area_percent_of_strongest": "<1", "kinetic_energy_and_motion": "O 87%; stretches P–O"}, {"frequency_cm-1": 1021, "symmetry": "A″", "area_percent_of_strongest": 2, "kinetic_energy_and_motion": "O 81%, P 19%; stretches P–O"}, {"frequency_cm-1": 1036, "symmetry": "A″", "area_percent_of_strongest": "<1", "kinetic_energy_and_motion": "O 79%, P 21%; stretches P–O"}, {"frequency_cm-1": 1060, "symmetry": "A′", "area_percent_of_strongest": 12, "kinetic_energy_and_motion": "O 70%, P 30%; stretches P–O"}, {"frequency_cm-1": 1099, "symmetry": "A″", "area_percent_of_strongest": "<1", "kinetic_energy_and_motion": "O 82%, P 18%; stretches P–O"}, {"frequency_cm-1": 1106, "symmetry": "A′", "area_percent_of_strongest": "<1", "kinetic_energy_and_motion": "O 72%, P 28%; stretches P–O"}, {"frequency_cm-1": 1134, "symmetry": "A′", "area_percent_of_strongest": 5, "kinetic_energy_and_motion": "O 92%; stretches P–O"}, {"frequency_cm-1": 1152, "symmetry": "A′", "area_percent_of_strongest": "<1", "kinetic_energy_and_motion": "O 93%; stretches P–O"}, {"frequency_cm-1": 1156, "symmetry": "A″", "area_percent_of_strongest": 2, "kinetic_energy_and_motion": "O 86%; stretches P–O"}, {"frequency_cm-1": 1162, "symmetry": "A″", "area_percent_of_strongest": 11, "kinetic_energy_and_motion": "O 76%, P 24%; stretches P–O"}, {"frequency_cm-1": 1184, "symmetry": "A″", "area_percent_of_strongest": 3, "kinetic_energy_and_motion": "O 78%, P 22%; stretches P–O"}, {"frequency_cm-1": 1206, "symmetry": "A′", "area_percent_of_strongest": 58, "kinetic_energy_and_motion": "O 60%, P 40%; stretches P–O"}, {"frequency_cm-1": 1214, "symmetry": "A′", "area_percent_of_strongest": 80, "kinetic_energy_and_motion": "O 69%, P 31%; stretches P–O"}, {"frequency_cm-1": 1217, "symmetry": "A″", "area_percent_of_strongest": 35, "kinetic_energy_and_motion": "O 58%, P 42%; stretches P–O"}, {"frequency_cm-1": 1236, "symmetry": "A′", "area_percent_of_strongest": 2, "kinetic_energy_and_motion": "O 59%, P 41%; stretches P–O"}, {"frequency_cm-1": 1249, "symmetry": "A″", "area_percent_of_strongest": 1, "kinetic_energy_and_motion": "O 57%, P 43%; stretches P–O"}, {"frequency_cm-1": 1259, "symmetry": "A′", "area_percent_of_strongest": 2, "kinetic_energy_and_motion": "O 59%, P 41%; stretches P–O"}, {"frequency_cm-1": 1341, "symmetry": "A″", "area_percent_of_strongest": 2, "kinetic_energy_and_motion": "O 60%, P 40%; stretches P–O"}], "optical_modes_by_where_symmetry_allows_them": {"Raman and infrared": "37A′ + 38A″"}, "mean_electronic_permittivity": 2.62}, "ground_state": {"method": "r²SCAN", "program": "dft", "energy_above_hull_meV_per_atom": 8, "magnetic_order": "none"}, "notes_on_the_results": {"notes": ["The line at 273 cm⁻¹ is 83% as strong as the strongest, so a small error could make them change places.", "In the vibration at 415 cm⁻¹, with the largest move of an atom taken as 0.1 Å, the first-order changes of length include −0.01 to +0.02 Å for P–O (1.48 to 1.59 Å long, and changing most at 1.58) and +0.02 to +0.05 Å for Ga–O (1.94 to 1.97 Å long, and changing most at 1.94).", "For the three strongest lines, the sites with at least 15% of the kinetic energy are: O4 (18%) and O7 (16%) in the A′ line at 415 cm⁻¹; O9 (20%) and O8 (19%) in the A′ line at 273 cm⁻¹; O8 (27%), O7 (16%), P3 (16%) and O2 (15%) in the A′ line at 1214 cm⁻¹. An element's sites are numbered in the structure's order.", "The remaining notes are on the crystal's structure and ground state.", "The crystal lies 8 meV per atom above another structure of this formula, one from the Materials Project in space group Cc too but with its atoms arranged differently."]}, "run_times": {"this_property": ["r²SCAN DFPT Γ-point phonons, permittivity and Born charges with their ground state (26 atoms, 36 k-points, further k-points of its own for the field's response): 2.0 min on 16 vCPUs (Intel Xeon).", "r²SCAN DFPT Raman tensors and χ⁽²⁾ with their ground state (26 atoms, 18 k-points, further k-points of its own for the field's response): 50 s on 16 vCPUs (Intel Xeon).", "Together these used 45 vCPU-minutes."]}}